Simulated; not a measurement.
{"formula": "K2BrCl", "space_group": "R-3m", "property": "band gap", "method": {"name": "HSE06, without phonons or spin–orbit coupling, but for the values that name the coupling", "program": "dft"}, "notes": ["The change that spin–orbit coupling makes to the gap is from HSE06 made self-consistent with it."], "structure": {"cell": {"a": 4.515, "c": 22.138}, "sites": [["K", "6c", 0, 0, 0.2459], ["Br", "3a", 0, 0, 0], ["Cl", "3b", 0, 0, 0.5]], "relaxed_in": "r²SCAN+rVV10", "starting_structure": "a calculated one from the Materials Project"}, "values": {"band_gap_eV": 5.86, "gap_type": "direct", "valence_top_at": "Γ", "conduction_bottom_at": "Γ", "least_direct_gap_eV": 5.86, "band_gap_with_spin_orbit_eV": 5.7, "least_direct_gap_with_spin_orbit_eV": 5.7}, "ground_state": {"method": "r²SCAN+rVV10", "program": "dft", "energy_above_hull_meV_per_atom": 3, "band_gap_eV": 5.19, "magnetic_order": "none"}, "notes_on_the_results": {"on_the_method": {"known_error": "In our tests on ten ionic halides to which it gave 4 to 6 eV, HSE06 was 1.1 to 2.6 eV narrower than the measured band gap."}}, "run_times": {"this_property": ["HSE06 single point (4 atoms, 32 k-points): 5 s on 16 vCPUs (AMD EPYC).", "r²SCAN+SOC single point with band energies (4 atoms, 49 k-points, with a search for the band edges over many further k-points): 6 s on 16 vCPUs (AMD EPYC).", "HSE06+SOC single point (4 atoms, 32 k-points): 17 s on 16 vCPUs (AMD EPYC).", "r²SCAN single point, 2 runs (4 atoms): 5 s (64 k-points) and 7 s (256 k-points) on 4 vCPUs (AMD EPYC).", "r²SCAN single point with band energies, 2 runs (4 atoms, 64 k-points): 5 s (bands at 3 k-points) and 8 s (bands at 68 k-points) on 4 vCPUs (AMD EPYC).", "Together these used 9.1 vCPU-minutes."]}}